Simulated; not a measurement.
{"formula": "SiSe2", "space_group": "P2_1/c", "property": "point defect", "of": {"defect": "N on Se's site", "site": ["Se", "4e", 0.4929, 0.1918, 0.7288]}, "method": {"name": "HSE06 supercell at one k-point, with the atoms held where r²SCAN+rVV10 left them after a search in PBEsol, and corrected for its size", "program": "VASP 6.6.1, with our DFT code for the band gap and the permittivities, and pydefect 0.10.1 for the correction", "known_error": "Only two deep acceptors' levels were checked, which were 0.06 and 0.13 eV deeper than measured; it binds localised holes less deeply than our study in r²SCAN, by up to 2 eV in the widest gaps."}, "notes": ["Only the nearest neighbours are listed, so longer bonds may be left out.", "The remaining notes are on the crystal's structure and ground state.", "The gap in r²SCAN+rVV10 is typically 20 to 30% too narrow, by our tests."], "caution": "Some of these results are doubtful; see the notes after them.", "values": {"host_band_gap_eV": 3.24, "stable_charges": [0, -1], "further_charges_may_be_stable": true, "transition_levels": [{"charges": "0/-1", "above_valence_band_eV": 0.67, "below_conduction_band_eV": 2.58}]}, "structure": {"cell": {"a": 6.302, "b": 16.984, "c": 6.173, "beta": 100.23}, "sites": [["Si", "4e", 0.1231, 0.0644, 0.1221], ["Si", "4e", 0.3649, 0.1951, 0.3578], ["Se", "4e", 0.0084, 0.0488, 0.7524], ["Se", "4e", -0.0024, 0.6809, 0.2584], ["Se", "4e", 0.4929, 0.1918, 0.7288], ["Se", "4e", 0.4856, 0.0778, 0.2434]], "relaxed_in": "r²SCAN+rVV10", "starting_structure": "a calculated one from the Materials Cloud three-dimensional crystals database, as copied in the data set Massive Atomic Diversity"}, "ground_state": {"method": "r²SCAN+rVV10", "program": "our DFT code", "energy_above_hull_meV_per_atom": 0, "magnetic_order": "none"}, "notes_on_the_results": {"notes": ["Charges from +1 to −1 were calculated, in a supercell of 72 atoms whose images lie 9.6 Å apart. There, at one mean-value k-point, away from Γ, VASP relaxed ten defect structures with PBEsol, and then, with r²SCAN+rVV10, the best at each charge that the defect held. A relaxation stops, often at its first step in the second functional, once it is predicted to gain under 4 meV more in the first or 8 meV in the second, and that gain is counted. One that runs out of steps may have up to 50 meV left. The size correction (after Kumagai and Oba) uses a static permittivity of 5.0 to 7.2 by axis. Of three sites it is on the one that is lowest at a charge of −1, by 0.50 and 0.51 eV in PBEsol. Its other charges were started only there, and on another site its levels may differ. Of the four sites that Se has, only three were calculated.", "VASP then ran HSE06 on three of the defect's structures and on the perfect cell, with the atoms held. Those are the states that were stable in r²SCAN or might become so, and the hybrid hasn't tested any other charge. The valence-band top is the perfect cell's highest level, moved by r²SCAN's step from its k-point to the true top, and the gap of 3.2 eV is HSE06's by our DFT code.", "As the Fermi level rises through the gap, the defect's charge goes from 0 to −1. (0/−1) lies 0.67 eV above the valence-band top and 2.58 eV below the conduction-band bottom. No positive state was found to be stable in the gap (but no starting structure put a second hole into the first one's distortion).", "Counting from the valence-band top, the study from r²SCAN+rVV10's energies, in the same gap, has (0/−1) at 0.90 eV. That study's energy at a charge of 0 isn't plain r²SCAN's, whose self-interaction tends to spread a carrier. The trapped hole's energy is taken from its orbital, as calculated in the same structure without that carrier.", "At a charge of −1, it has 2 Si at 1.65 Å, where Se had 2 Si at 2.29 Å, and lies 0.7 Å off the site. At a charge of 0, with one unpaired electron and 78% of the atoms' spin on one N and one Se, it has 2 Si at 1.69 Å, where Se had 2 Si at 2.29 Å, and lies 1.0 Å off the site.", "With self-interaction taken out, the study in r²SCAN traps a hole 0.90 eV from the valence-band top, at a charge of 0. Methods can differ by half an eV or more on such a carrier, even on one structure.", "HSE06 often makes so wide a gap too narrow, by a few tenths of an eV or, in the widest, by over 2 eV, so levels may lie further from one edge or both than is given, and one just inside the true gap may be missed."]}, "run_times": {"this_property": ["Our DFT code, r²SCAN single point, 2 runs (24 atoms): 21 s (16 k-points) and 58 s (64 k-points) on 4 vCPUs (Intel Xeon 6975P-C).", "Our DFT code, r²SCAN single point with band energies, 4 runs (24 atoms): from 17 s (30 k-points, bands at 4 k-points) to 80 s (16 k-points, bands at 30 k-points) on 4 vCPUs, summing to 3.1 min.", "Our DFT code, HSE06 single point with band energies (24 atoms, 16 k-points, bands at 2 k-points): 3.0 min on 32 vCPUs (AMD EPYC).", "Our DFT code, r²SCAN DFPT Γ-point phonons, permittivity and Born charges with their ground state (24 atoms, 30 k-points, further k-points of its own for the field's response): 8 s on one H100 GPU.", "pydefect, finite-size charge corrections, 19 runs: 1 to 6 s each on 4 vCPUs (AMD EPYC), summing to 59 s.", "Its runs, timed or not, include those on the perfect crystal, and the semilocal search for the defect's structures."]}}